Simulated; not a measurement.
{"formula": "Ba6Tc3O14", "space_group": "P3", "property": "magnetic ordering temperature, exchange couplings and magnons", "method": {"name": "r²SCAN fit to collinear orders' energies, with a classical Monte Carlo", "program": "The DFT code and UppASD 6.0.2", "known_error": "On insulators in our tests, it came within a quarter of the measured ordering temperature for 8 of 17, and was mostly too high."}, "notes": ["These values belong to the calculated collinear order, which may well not be the real one, and another order would have others.", "The couplings are from the energies of collinear orders, with the relaxed crystal held. 15 runs were made, in cells of up to 46 atoms. The k-meshes have 27 to 45 points.", "The Curie–Weiss temperature is much rougher than an ordering temperature, and can have the wrong sign where couplings compete.", "A coupling's neighbours are the number of such pairs that an atom of its first site has, on average.", "An element's sites are numbered as they come in the structure.", "The remaining notes are on the crystal's structure and ground state.", "r²SCAN can choose the wrong magnetic order, or give one to a crystal that really has none."], "caution": "Some of these results are doubtful; see the notes after them.", "values": {"curie_temperature_K": 17, "mean_field_temperature_K": 33, "curie_weiss_temperature_K": 16, "model_keeps_the_order": true, "magnon_bandwidth_meV": 34, "spin_wave_stiffness_meV_Å2": 17, "exchange_stiffness_pJ_per_m": 0.08, "mean_spins_with_what_they_induce_μB": {"Tc1": 2.0, "Tc2": 2.0, "Tc3": 1.0}, "chief_couplings": [{"pair": "Tc1–Tc1", "distance_Å": 5.42, "neighbours": 2, "J_meV": -0.21}, {"pair": "Tc2–Tc2", "distance_Å": 5.42, "neighbours": 2, "J_meV": -0.79}, {"pair": "Tc3–Tc3", "distance_Å": 5.42, "neighbours": 2, "J_meV": -1.11}, {"pair": "Tc2–Tc3", "distance_Å": 5.49, "neighbours": 3, "J_meV": 2.73}, {"pair": "Tc2–Tc3", "distance_Å": 7.19, "neighbours": 3, "J_meV": 0.68}, {"pair": "Tc1–Tc3", "distance_Å": 5.73, "neighbours": 3, "J_meV": 0.3}, {"pair": "Tc1–Tc3", "distance_Å": 6.53, "neighbours": 3, "J_meV": 0.5}, {"pair": "Tc1–Tc2", "distance_Å": 6.0, "neighbours": 3, "J_meV": -0.01}, {"pair": "Tc1–Tc2", "distance_Å": 6.17, "neighbours": 3, "J_meV": -0.1}]}, "structure": {"cell": {"a": 9.424, "c": 5.418}, "sites": [["Ba", "3d", 0.0198, 0.4469, 0], ["Ba", "3d", 0.3012, 0.2242, 0.4739], ["Tc", "1a", 0, 0, 0.0277], ["Tc", "1b", "1/3", "2/3", 0.5628], ["Tc", "1c", "2/3", "1/3", 0.6957], ["O", "1a", 0, 0, 0.6936], ["O", "1b", "1/3", "2/3", 0.2285], ["O", "3d", 0.0524, 0.1964, 0.1707], ["O", "3d", 0.1964, 0.7304, 0.6989], ["O", "3d", 0.472, 0.2701, 0.8953], ["O", "3d", 0.5307, 0.1394, 0.5016]], "relaxed_in": "r²SCAN", "starting_structure": "a calculated one from the Alexandria database"}, "ground_state": {"method": "r²SCAN", "program": "dft", "energy_above_hull_meV_per_atom": 80, "magnetic_order": "ferromagnetic", "kind_of_order_is_decided_in_this_method": false}, "notes_on_the_results": {"notes": ["They are fitted to E = −Σ J e·e over pairs of unit vectors, so a positive J favours parallel spins. There are 9 couplings, out to 7.2 Å, which take in those of longer bonds. The fit misses the energies by 0.01 meV per spin, where those energies span 8.4 meV per spin.", "All of one atom's couplings add up to: Tc1 +1.65, Tc2 +8.32, Tc3 +10.4 meV.", "In the model this order is stable against every small turn, so no spiral, canting or other order lies lower.", "Near its ordering temperature its more weakly coupled spins have lost most of their order, which loosens the ties among the rest. So that temperature is from a second Monte Carlo, on a larger sample that is shaped for the stiffness left there. It is only an estimate, and may be the temperature at which the order spreads across one of that sample's layers. In one direction its order has next to no stiffness, since its layers or chains are hardly coupled or since couplings cancel, and a lone layer or chain of such spins never quite orders. So the Monte Carlo's figure is only an estimate: the temperature at which the order spreads across the finite sample that was simulated, or across one of its layers. Whether and where the real crystal orders would depend on its anisotropy and on quantum fluctuations, which are left out.", "The magnons are from linear spin-wave theory without anisotropy. Their stiffness is the geometric mean of three principal values that run from 0.88 to 72 meV Å².", "With the same couplings, quantum spins that all had one S would have mean-field and Curie–Weiss temperatures (S + 1)/S times as large as these classical ones. But the model's moments differ in size, and if the real spins do too, no such factor holds.", "The remaining notes are on the crystal's structure and ground state.", "The magnetic order is undecided, since the lowest states are too close to rank with confidence.", "The gap depends on the order: in r²SCAN and on the same k-points, another state, with opposed spins and no net moment, has a gap that is 0.11 eV wider.", "Without a U, the gap in r²SCAN of a compound with moments on an open d shell can be several times too narrow."]}, "run_times": {"this_property": ["r²SCAN single point, 15 runs (spin-polarised): from 17 s (23 atoms, 45 k-points) to 78 s (46 atoms, 3×3×3 k-mesh) on 16 vCPUs (Intel Xeon), summing to 9.8 min.", "UppASD, classical Heisenberg Monte Carlo temperature scan with the model's ground state and spin waves (3 spins and 21 couplings per cell, supercells of some thousands of spins): 23 s on 16 vCPUs (AMD EPYC).", "UppASD, classical Heisenberg Monte Carlo temperature scan on a larger sample (a supercell of some tens of thousands of spins): 1.9 min on 16 vCPUs (AMD EPYC).", "Together these used 3.2 vCPU-hours."]}}